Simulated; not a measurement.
{"formula": "Sc3Ru2Ga", "space_group": "P4/mmm", "property": "Mössbauer parameters", "of": {"nucleus": "99Ru"}, "method": {"name": "r²SCAN", "program": "dft", "known_error": "In our tests its isomer shifts missed 11 measured ones by 0.06 mm/s on average, of a range of 1.9."}, "notes": ["The parameters are for atoms at rest. Velocities are for the γ ray of 89.4 keV. The coupling is eQVzz, for the excited level's tabulated quadrupole moment Q of +231 mb (Stone, IAEA, INDC(NDS)-0833, 2021).", "The isomer shift is against Ru metal, from the density at the nucleus by a straight line that is fitted to the measured shifts of 11 sites. Four of those are complex ions, which we calculated in salts of our own choice. We haven't compared this nucleus's calculated couplings with measured ones."], "values": {"sites": {"Ru": {"isomer_shift_mm_per_s": -0.1, "quadrupole_coupling_mm_per_s": 0.15, "Vzz_1e21_V_per_m2": 1.89, "asymmetry": 0, "Vzz_axis": "along c"}}}, "structure": {"cell": {"a": 3.264, "c": 9.646}, "sites": [["Sc", "1a", 0, 0, 0], ["Sc", "2g", 0, 0, 0.3176], ["Ru", "2h", 0.5, 0.5, 0.1671], ["Ga", "1d", 0.5, 0.5, 0.5]], "relaxed_in": "r²SCAN", "starting_structure": "a calculated one from the Alexandria database"}, "ground_state": {"method": "r²SCAN", "program": "dft", "energy_above_hull_meV_per_atom": 0, "magnetic_order": "none"}, "notes_on_the_results": {"notes": ["By Löwdin's projections, Ru's d orbitals hold 7.56 electrons, and dxy + dx²−y² − (dxz + dyz)/2 − dz² is +0.03, with z along the axis of Vzz. These counts move charge from anions to cations, so they compare only between sites with like neighbours, and to about 0.03 electron. A positive imbalance makes Vzz more positive, but uneven p orbitals, which aren't counted, often outweigh it."]}, "run_times": {"this_property": ["r²SCAN single point with electric field gradients (6 atoms, 3,888 k-points): 11 s on 16 vCPUs (AMD EPYC).", "r²SCAN single point with electric field gradients (6 atoms, 1,800 k-points): 17 s on 4 vCPUs (AMD EPYC).", "r²SCAN single point (6 atoms, 864 k-points): 14 s on 4 vCPUs (AMD EPYC).", "Together these used 5.0 vCPU-minutes."]}}